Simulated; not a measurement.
{"formula": "AgInGeS3", "space_group": "Cmcm", "property": "elastic stiffness", "method": {"name": "r²SCAN, from the stresses under small strains with the atoms relaxed, at 0 K", "program": "dft", "known_error": "In our tests of r²SCAN on semiconductors and insulators without moments, the bulk modulus was typically 6% from the measured one (167 crystals), and the shear modulus 4%, mostly too high (57)."}, "notes": ["The remaining notes are on the crystal's structure and ground state.", "r²SCAN puts Cu's and Ag's filled d levels too high, so such a compound's gap is typically 0.6 to 1.1 eV too narrow, and can close."], "caution": "Some of these results are doubtful; see the notes after them.", "structure": {"cell": {"a": 3.696, "b": 13.785, "c": 10.234}, "sites": [["Ag", "4c", 0, 0.3324, 0.25], ["In", "4a", 0, 0, 0], ["Ge", "4c", 0, 0.6694, 0.25], ["S", "4c", 0, 0.0527, 0.25], ["S", "8f", 0, 0.3693, 0.0187]], "relaxed_in": "r²SCAN", "starting_structure": "a calculated one from the Open Quantum Materials Database"}, "values": {"bulk_modulus_GPa": null, "shear_modulus_GPa": null, "young_modulus_GPa": null, "poisson_ratio": null, "elastically_stable": null, "elastic_constants_GPa": null, "density_g_per_cm3": 4.99}, "ground_state": {"method": "r²SCAN", "program": "dft", "energy_above_hull_meV_per_atom": 97, "magnetic_order": "none"}, "notes_on_the_results": {"notes": ["A strain of about 1% moves atoms by up to 0.22 Å, too far for the stresses to be taken as linear in it, so there are no reliable elastic constants. The crystal is very soft along that motion, or unstable. Atoms of the site Ge move furthest, one of them roughly along c, under the strain ε₁ = +1%, ε₄ = +1.5% (x along a and y in the plane of a and b).", "A linear fit to the stresses all the same gives, in GPa, C₁₁ = 95.3, C₁₂ = 22.6, C₁₃ = 29.7, C₂₂ = 42.9, C₂₃ = 29.6, C₃₃ = 138, C₄₄ = 13.2, C₅₅ = 26.5, C₆₆ = 19.3 (atoms relaxed under strains of about 1%, x along a and y in the plane of a and b). Hill's mean of those gives a bulk modulus of 43.3 GPa and a shear modulus of 22.4 GPa. These numbers may be far off, and don't count as results."]}, "run_times": {"this_property": ["r²SCAN relaxation in a fixed cell for the elastic constants, 6 runs (12 atoms, 96 k-points): from 8 s (6 steps) to 34 s (9 steps) on 16 vCPUs, summing to 2.2 min."]}}